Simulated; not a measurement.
{"formula": "BaCaMgBr6", "space_group": "P-31c", "property": "band gap", "method": {"name": "HSE06, without phonons or spin–orbit coupling, but for the values that name the coupling", "program": "dft"}, "notes": ["HSE06's band edges were sought on its k-mesh, at points where the ground state's bands lie at or near their edges, and where its own levels pointed to a narrower gap. So a place that symmetry doesn't fix is usually taken from those bands, and is only rough.", "Coordinates of k are in the reciprocal axes of the conventional cell."], "values": {"band_gap_eV": 5.72, "gap_type": "indirect, but nearly direct", "valence_top_at": "near k = (0.22, 0.11, 0)", "conduction_bottom_at": "Γ", "least_direct_gap_eV": 5.74, "least_direct_gap_at": "Γ", "band_gap_with_spin_orbit_eV": 5.63}, "structure": {"cell": {"a": 7.192, "c": 13.591}, "sites": [["Ba", "2b", 0, 0, 0], ["Ca", "2c", "1/3", "2/3", 0.25], ["Mg", "2d", "2/3", "1/3", 0.25], ["Br", "12i", 0.0204, 0.3768, 0.6344]], "relaxed_in": "r²SCAN+rVV10", "starting_structure": "a calculated one from the Alexandria database"}, "ground_state": {"method": "r²SCAN+rVV10", "program": "dft", "energy_above_hull_meV_per_atom": 52, "band_gap_eV": 5.16, "magnetic_order": "none"}, "notes_on_the_results": {"notes": ["At their nearest, the two edges' k-points lie 0.30 Å⁻¹ apart.", "The gap with spin–orbit coupling is HSE06's, less the 0.09 eV that the coupling takes from the gap in r²SCAN on this structure."], "on_the_method": {"known_error": "In our tests on ten ionic halides to which it gave 4 to 6 eV, HSE06 was 1.1 to 2.6 eV narrower than the measured band gap."}}, "run_times": {"this_property": ["HSE06 single point with band energies (18 atoms, 12 k-points, bands at 3 k-points): 25 s on 16 vCPUs (Intel Xeon).", "r²SCAN single point, 2 runs (18 atoms): 8 s (32 k-points) and 10 s (75 k-points) on 4 vCPUs.", "r²SCAN single point with band energies, 2 runs (18 atoms, 32 k-points): 7 s (bands at 15 k-points) and 14 s (bands at 29 k-points) on 16 vCPUs (Intel Xeon).", "r²SCAN+SOC single point with band energies (18 atoms, 32 k-points, with a search for the band edges over many further k-points): 17 s on 16 vCPUs (Intel Xeon).", "Together these used 18 vCPU-minutes.", "Of these, the runs added for a study of the band edges with spin–orbit coupling (methods run: r²SCAN, r²SCAN+SOC) used 11 vCPU-minutes.", "A calculation may also rest on runs that weren't added for it."]}}